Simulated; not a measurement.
{"formula": "BaEr2CuO5", "space_group": "Pnma", "property": "magnetic ground state among collinear orders", "method": {"name": "r²SCAN+U (U = 3 eV on Cu)", "program": "our DFT code", "known_error": "It can choose the wrong order, or give one to a crystal that really has none, and on three antiferromagnets of divalent Cu in our tests, r²SCAN with a U made the strongest coupling 1.3 to 1.9 times the measured one. Its competing phases and elements may have used any of our builds. Put on one zero, their energies agreed within 0.13 meV per atom in nine of ten, but about one magnetic run in fifty ended in another state."}, "notes": ["The moments are spins alone, and a site's is that within a sphere whose radius is about 0.4 of its atom's shortest bond.", "A label such as O2 counts that element's sites, in the structure's order.", "Er is calculated as trivalent, with its 4f electrons held in the core, so their moment and levels are left out. Its PAW file is pslibrary's, regenerated with an added f projector that was set by agreement with VASP.", "In our tests on ten oxides and oxychlorides of divalent Cu, the gap in r²SCAN with a U missed measured ones by 0.4 eV on average, and was from 1.0 too narrow to 0.4 too wide."], "caution": "Some of these results are doubtful; see the notes after them.", "values": {"magnetic_order_without_4f_moments": "antiferromagnetic", "kind_of_order_is_decided_in_this_method": true, "net_moment_without_4f_moments_μB_per_formula_unit": 0.0, "site_moments_without_4f_moments_μB": {"Cu": [0.65, -0.65], "O2": [0.08, -0.08], "O3": [0.08, -0.08]}, "list_of_orders": [{"order": "the ground state's order (spins opposed in half of the Cu–Cu pairs at 5.01 Å, all at 5.62 Å, half at 5.66 Å, none at 6.05 Å and all at 7.08 Å)", "energy_meV_per_magnetic_atom": -7.6}, {"order": "spins opposed in half of the Cu–Cu pairs at 5.01 Å, all at 5.62 Å, half at 5.66 Å, none at 6.05 Å and none at 7.08 Å", "energy_meV_per_magnetic_atom": -7.5}, {"order": "spins opposed in none of the Cu–Cu pairs at 5.01 Å, none at 5.62 Å, all at 5.66 Å, all at 6.05 Å and none at 7.08 Å", "energy_meV_per_magnetic_atom": -5.8}, {"order": "spins opposed in half of the Cu–Cu pairs at 5.01 Å, all at 5.62 Å, half at 5.66 Å, half at 6.05 Å and all at 7.08 Å", "energy_meV_per_magnetic_atom": -5.2}, {"order": "spins opposed in all of the Cu–Cu pairs at 5.01 Å, none at 5.62 Å, none at 5.66 Å, all at 6.05 Å and none at 7.08 Å", "energy_meV_per_magnetic_atom": -4.7}, {"order": "parallel spins", "energy_meV_per_magnetic_atom": 0}]}, "structure": {"cell": {"a": 12.066, "b": 5.619, "c": 7.076}, "sites": [["Ba", "4c", 0.0956, 0.25, 0.0702], ["Er", "4c", 0.2119, 0.25, 0.6164], ["Er", "4c", 0.426, 0.25, 0.8975], ["Cu", "4c", 0.3399, 0.25, 0.2861], ["O", "4c", 0.3991, 0.25, 0.584], ["O", "8d", 0.0677, -0.0052, 0.6629], ["O", "8d", 0.2275, 0.0031, 0.358]], "relaxed_in": "r²SCAN+U (U = 3 eV on Cu)", "starting_structure": "a measured one from the Crystallography Open Database"}, "ground_state": {"method": "r²SCAN+U", "program": "our DFT code", "energy_above_hull_meV_per_atom": 0}, "notes_on_the_results": {"notes": ["By their coarse meshes of k-points, the list's energies can be several meV off.", "Spins are opposed in half of the Cu–Cu pairs at 5.01 Å and in all at 5.62 Å. The spins form alternating (011) layers, 4.4 Å apart.", "This is the lowest state found from 14 collinear starts. The list's distances and energies, per Cu, are from rougher runs with fewer k-points, on the structure relaxed from parallel spins. With the full k-points, and relaxed only where that promised a gain, this state lies 7.6 meV per Cu below parallel spins. Relaxing this order promised next to no gain, so its structure is the one to which the parallel start relaxed. The list leaves out further states, from −5.1 up.", "The electrons with a U may settle in several states, and this is the lowest that a search found in this cell."]}}